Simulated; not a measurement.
{"formula": "Sc6AlP2Se3", "space_group": "C2/m", "property": "Bader charges", "method": {"name": "r²SCAN, with Bader's analysis of the density", "program": "our DFT code", "known_error": "In our tests on over 100 crystals, our DFT code's and VASP's mean charges of an element differed by 0.01 e in the median, and by about 0.3 e at most, in perchlorates, where our DFT code's match a calculation with all the electrons."}, "notes": ["Sites are numbered by element in the order of the structure's list, and are given only where an element's atoms differ by 0.05 e or more.", "A Bader charge is not an oxidation state: in a salt it's usually smaller, and in an alloy it also counts how the atoms share the space.", "Our own script averages the atoms' charges, and gives any maximum of the density on a bond between two like atoms of a non-metal or metalloid to those atoms.", "Electrons between the atoms, as in an electride, count as an atom's unless the density has a maximum there."], "values": {"mean_charges_e": {"Sc": 1.59, "Al": -1.48, "P": -1.89, "Se": -1.43}, "charges_of_unlike_sites_e": {"Sc1": 1.6, "Sc2": 1.68, "Sc3": 1.5}, "mean_basin_volumes_Å3": {"Sc": 11.5, "Al": 29.7, "P": 28.0, "Se": 29.3}}, "structure": {"cell": {"a": 16.896, "b": 3.776, "c": 7.846, "beta": 104.17}, "sites": [["Sc", "4i", 0.1672, 0, 0.0984], ["Sc", "4i", 0.1736, 0, 0.5701], ["Sc", "4i", 0.4959, 0, 0.7436], ["Al", "2a", 0, 0, 0], ["P", "4i", 0.3329, 0, 0.665], ["Se", "2c", 0, 0, 0.5], ["Se", "4i", 0.3329, 0, 0.1697]], "relaxed_in": "r²SCAN", "starting_structure": "a calculated one from the Alexandria database"}, "ground_state": {"method": "r²SCAN", "program": "our DFT code", "energy_above_hull_meV_per_atom": 95, "magnetic_order": "none"}, "run_times": {"this_property": ["Our DFT code, r²SCAN single point with Bader charges (12 atoms, 392 k-points): 11 s on 16 vCPUs (AMD EPYC)."]}}